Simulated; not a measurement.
{"material": "amorphous Zr₀.₆Ge₀.₄O₂ on 3C-SiC", "family": "amorphous insulators on silicon, germanium and other cubic channels", "design": {"channel": "3C-SiC", "host": "Zr", "guest": "Ge", "share": 0.4, "nitrogen": 0}, "what": "one periodic stack of amorphous Zr₀.₆Ge₀.₄O₂ and 3C-SiC(001), with two interfaces", "formula": "Zr17C60Ge11O76Si70", "method": "A stack is periodic, with two abrupt interfaces on 3C-SiC(001), and has no native oxide, interlayer, hydrogen or fixed charge. Both of the channel's faces end in Si. The insulator has just enough extra anions to take the electrons of the faces' cut bonds. The insulator was melted and quenched between the faces by the learned potential PET-MAD, with every mass set to 25 u, under restraints that keep the channel whole, its back bonds free of anions, the anions apart and the film unpolarised. Then r²SCAN relaxed it for up to about eight steps at one k-point, with the channel's inner planes held, and lined up the two sides by the potentials at their atoms. The insulator's edges are medians over 6 cells of the glass alone, which PET-MAD quenched and r²SCAN relaxed. They are from PBE0 with 1/ε∞ of exact exchange, in one snapshot of PET-MAD's zero-point and 300 K vibrations. The channel's edges are HSE06's at r²SCAN's lattice, with the valence edge raised as spin–orbit coupling raises r²SCAN's. The code is our DFT code, but for the channel's lattice and spin–orbit shift and the glass's ε∞, which are VASP's.", "check_against_measurements": {"summary": "This method failed its check, against internal photoemission from one group on 12 channels and photoemission from seven groups on silicon. Between channels, a change in the insulator's conduction edge over the channel's valence edge was 0.68 eV off (root mean square), where 0.5 was allowed and predicting no change gives 0.70. A change of insulator was 0.69 eV off for electrons, against 0.64, and 0.87 for holes, against 0.92. Without silica, both were about twice as far off as predicting no change. Against internal photoemission, the conduction edges of insulators other than silica lay 0.5 eV too low on silicon, on average, and 0.5 eV too high on germanium. Barriers for holes were 0.7 eV too high on average, and Al₂O₃'s and HfO₂'s on silicon 0.9 to 2.3 eV too high. Nine of the alloy channels weren't compared, SiGe among them. The channel's gap, which the barrier for electrons subtracts, is unchecked, as are the density, the permittivity and the bonds.", "properties": {}}, "caveats": ["The potential feels no long-range field, and it sets where the ions near the interface end up, and so the interface's dipole. Melting eight pairs again in r²SCAN moved their mean barriers by up to 0.7 eV, and the standard errors leave that out.", "A stack has a gap if r²SCAN gives it over 0.3 eV at its one k-point. The others are averaged in, and the mean is unsound if they are the majority.", "By our own rule, a cell is partly crystallised if its cations' strongest Bragg peak is over half a perfect crystal's. Glassy ones have 0.15 to 0.4 of it, and some lie between.", "The hybrid's gaps of these glasses can miss those of real films by about 2 eV either way. Silica's is 9.9 eV against a measured 8.9 (Afanas'ev and Stesmans, 2000)."], "this_stack": {"electron_barrier_ev": 1.849, "hole_barrier_ev": 2.052, "r2scan_gap_at_one_k_point_ev": 2.645}, "mean_of_all_stacks": {"electron_barrier_ev": 1.628, "hole_barrier_ev": 2.273, "percent_with_a_gap": 100.0}, "partly_crystallised": false, "strongest_bragg_peak_of_the_cations": 0.399, "mean_atom_of_the_channel_faces": {"bonds_to_insulator_anions": 2.0, "bonds_to_insulator_cations": 0.0, "bonds_along_the_face": 0.0, "share_with_under_four_bonds": 0.0}, "largest_force_left_ev_angstrom": 0.23, "quench_ps": 13.8, "structure_from_learned_potential": {"lattice_angstrom": [[8.708, 4.354, 0.0], [-4.354, 8.708, 0.0], [0.0, 0.0, 31.617]], "sites_fractional": [["Si", 0.0294, 0.0042, 0.4177], ["Si", 0.3134, 0.1034, 0.409], ["Si", 0.1945, 0.3994, 0.4123], ["Si", 0.4842, 0.4949, 0.4105], ["Si", 0.3948, 0.7986, 0.4054], ["Si", 0.6748, 0.9009, 0.4181], ["Si", 0.6073, 0.2018, 0.411], ["Si", 0.9011, 0.2983, 0.4125], ["Si", 0.7677, 0.5972, 0.4157], ["Si", 0.1239, 0.6935, 0.4161], ["C", 0.2531, 0.252, 0.3779], ["C", 0.3529, 0.9532, 0.3749], ["C", 0.4465, 0.6459, 0.3758], ["C", 0.5474, 0.3476, 0.378], ["C", 0.6525, 0.0477, 0.3796], ["C", 0.741, 0.7544, 0.382], ["C", 0.8462, 0.454, 0.3811], ["C", 0.9551, 0.1454, 0.3805], ["C", 0.0527, 0.846, 0.3826], ["C", 0.1503, 0.5488, 0.3779], ["Si", 0.1007, 0.1994, 0.3444], ["Si", 0.1975, 0.8991, 0.3439], ["Si", 0.2964, 0.5978, 0.3427], ["Si", 0.3997, 0.3, 0.3431], ["Si", 0.504, 0.001, 0.3428], ["Si", 0.5988, 0.7006, 0.3438], ["Si", 0.6999, 0.4005, 0.3444], ["Si", 0.8046, 0.0967, 0.3454], ["Si", 0.899, 0.8005, 0.3473], ["Si", 0.9972, 0.5023, 0.3451], ["C", 0.15, 0.05, 0.3098], ["C", 0.45, 0.15, 0.3098], ["C", 0.35, 0.45, 0.3098], ["C", 0.65, 0.55, 0.3098], ["C", 0.55, 0.85, 0.3098], ["C", 0.85, 0.95, 0.3098], ["C", 0.75, 0.25, 0.3098], ["C", 0.05, 0.35, 0.3098], ["C", 0.95, 0.65, 0.3098], ["C", 0.25, 0.75, 0.3098], ["Si", 0.0, 0.0, 0.2754], ["Si", 0.3, 0.1, 0.2754], ["Si", 0.2, 0.4, 0.2754], ["Si", 0.5, 0.5, 0.2754], ["Si", 0.4, 0.8, 0.2754], ["Si", 0.7, 0.9, 0.2754], ["Si", 0.6, 0.2, 0.2754], ["Si", 0.9, 0.3, 0.2754], ["Si", 0.8, 0.6, 0.2754], ["Si", 0.1, 0.7, 0.2754], ["C", 0.25, 0.25, 0.241], ["C", 0.35, 0.95, 0.241], ["C", 0.45, 0.65, 0.241], ["C", 0.55, 0.35, 0.241], ["C", 0.65, 0.05, 0.241], ["C", 0.75, 0.75, 0.241], ["C", 0.85, 0.45, 0.241], ["C", 0.95, 0.15, 0.241], ["C", 0.05, 0.85, 0.241], ["C", 0.15, 0.55, 0.241], ["Si", 0.1, 0.2, 0.2066], ["Si", 0.2, 0.9, 0.2066], ["Si", 0.3, 0.6, 0.2066], ["Si", 0.4, 0.3, 0.2066], ["Si", 0.5, 1.0, 0.2066], ["Si", 0.6, 0.7, 0.2066], ["Si", 0.7, 0.4, 0.2066], ["Si", 0.8, 0.1, 0.2066], ["Si", 0.9, 0.8, 0.2066], ["Si", 1.0, 0.5, 0.2066], ["C", 0.15, 0.05, 0.1721], ["C", 0.45, 0.15, 0.1721], ["C", 0.35, 0.45, 0.1721], ["C", 0.65, 0.55, 0.1721], ["C", 0.55, 0.85, 0.1721], ["C", 0.85, 0.95, 0.1721], ["C", 0.75, 0.25, 0.1721], ["C", 0.05, 0.35, 0.1721], ["C", 0.95, 0.65, 0.1721], ["C", 0.25, 0.75, 0.1721], ["Si", 0.0, 0.0, 0.1377], ["Si", 0.3, 0.1, 0.1377], ["Si", 0.2, 0.4, 0.1377], ["Si", 0.5, 0.5, 0.1377], ["Si", 0.4, 0.8, 0.1377], ["Si", 0.7, 0.9, 0.1377], ["Si", 0.6, 0.2, 0.1377], ["Si", 0.9, 0.3, 0.1377], ["Si", 0.8, 0.6, 0.1377], ["Si", 0.1, 0.7, 0.1377], ["C", 0.25, 0.25, 0.1033], ["C", 0.35, 0.95, 0.1033], ["C", 0.45, 0.65, 0.1033], ["C", 0.55, 0.35, 0.1033], ["C", 0.65, 0.05, 0.1033], ["C", 0.75, 0.75, 0.1033], ["C", 0.85, 0.45, 0.1033], ["C", 0.95, 0.15, 0.1033], ["C", 0.05, 0.85, 0.1033], ["C", 0.15, 0.55, 0.1033], ["Si", 0.0987, 0.2023, 0.0696], ["Si", 0.2028, 0.9045, 0.068], ["Si", 0.2992, 0.6073, 0.0696], ["Si", 0.3966, 0.3011, 0.0687], ["Si", 0.4991, 0.0006, 0.0654], ["Si", 0.6019, 0.7017, 0.0692], ["Si", 0.6998, 0.3961, 0.0692], ["Si", 0.7955, 0.0957, 0.0671], ["Si", 0.8998, 0.7985, 0.0691], ["Si", 0.9997, 0.5003, 0.07], ["C", 0.1479, 0.0562, 0.0346], ["C", 0.4383, 0.1538, 0.0298], ["C", 0.3468, 0.4574, 0.0371], ["C", 0.6535, 0.5487, 0.0373], ["C", 0.5567, 0.8473, 0.0314], ["C", 0.8477, 0.9441, 0.0327], ["C", 0.7427, 0.2435, 0.0309], ["C", 0.0469, 0.3522, 0.0352], ["C", 0.9529, 0.648, 0.0356], ["C", 0.2549, 0.758, 0.0323], ["Si", 0.0013, 0.9961, 0.0027], ["Si", 0.2714, 0.1318, 0.9941], ["Si", 0.1945, 0.422, 0.0032], ["Si", 0.4992, 0.5087, 0.0055], ["Si", 0.4135, 0.7877, 0.9958], ["Si", 0.7137, 0.8685, 0.9942], ["Si", 0.5773, 0.2273, 0.9951], ["Si", 0.8998, 0.2958, 0.0008], ["Si", 0.806, 0.5829, 0.003], ["Si", 0.0991, 0.7067, 0.0015], ["O", 0.8927, 0.2177, 0.8967], ["O", 0.7907, 0.7122, 0.5274], ["Ge", 0.1189, 0.7829, 0.7495], ["Zr", 0.499, 0.9855, 0.4989], ["O", 0.3996, 0.8453, 0.6025], ["Ge", 0.2982, 0.1725, 0.5646], ["O", 0.2403, 0.2902, 0.9755], ["O", 0.1128, 0.9433, 0.7733], ["O", 0.3885, 0.1425, 0.6122], ["O", 0.759, 0.8383, 0.8106], ["O", 0.6256, 0.9403, 0.5487], ["O", 0.5395, 0.1812, 0.7759], ["O", 0.2537, 0.2668, 0.7012], ["O", 0.8473, 0.6672, 0.4539], ["Zr", 0.5488, 0.3976, 0.7983], ["O", 0.0259, 0.9533, 0.8715], ["O", 0.3425, 0.4462, 0.4358], ["O", 0.0883, 0.6074, 0.4585], ["O", 0.5136, 0.6026, 0.8077], ["O", 0.8537, 0.4411, 0.9767], ["O", 0.0451, 0.8512, 0.9769], ["Ge", 0.3142, 0.1961, 0.842], ["O", 0.4141, 0.8804, 0.9539], ["Zr", 0.9759, 0.0933, 0.5933], ["Zr", 0.7618, 0.7376, 0.751], ["O", 0.9261, 0.6265, 0.6078], ["O", 0.3589, 0.8602, 0.5129], ["O", 0.8179, 0.2389, 0.7132], ["Ge", 0.778, 0.6236, 0.5749], ["O", 0.7138, 0.9568, 0.7407], ["Zr", 0.5234, 0.0042, 0.9148], ["O", 0.3899, 0.0561, 0.8679], ["O", 0.6213, 0.5411, 0.4368], ["O", 0.327, 0.9535, 0.7052], ["O", 0.8248, 0.7536, 0.6929], ["Zr", 0.0946, 0.4771, 0.5836], ["Zr", 0.6248, 0.0094, 0.8002], ["O", 0.45, 0.4344, 0.7364], ["O", 0.365, 0.6283, 0.6784], ["O", 0.631, 0.9508, 0.6444], ["Zr", 0.2147, 0.8183, 0.5565], ["O", 0.1507, 0.4822, 0.6443], ["Ge", 0.4364, 0.7226, 0.7754], ["Ge", 0.786, 0.2054, 0.8542], ["O", 0.2025, 0.3184, 0.5633], ["O", 0.5495, 0.3824, 0.9774], ["Zr", 0.9529, 0.9282, 0.8147], ["O", 0.05, 0.3422, 0.4355], ["Zr", 0.3008, 0.8158, 0.6619], ["O", 0.5203, 0.8465, 0.4358], ["O", 0.5524, 0.7167, 0.7309], ["O", 0.1423, 0.8391, 0.6202], ["Zr", 0.9474, 0.807, 0.6446], ["Zr", 0.358, 0.135, 0.7357], ["Ge", 0.8533, 0.4119, 0.715], ["O", 0.0191, 0.4651, 0.7236], ["Zr", 0.7352, 0.0668, 0.6875], ["O", 0.5475, 0.162, 0.9492], ["Ge", 0.5796, 0.869, 0.5989], ["O", 0.2661, 0.7611, 0.434], ["O", 0.7606, 0.7155, 0.9756], ["O", 0.7289, 0.5124, 0.7436], ["O", 0.9626, 0.5036, 0.5322], ["O", 0.7125, 0.4548, 0.5756], ["O", 0.6497, 0.7044, 0.6057], ["O", 0.8848, 0.1153, 0.539], ["O", 0.1816, 0.0564, 0.4368], ["O", 0.6569, 0.075, 0.8636], ["Ge", 0.7762, 0.3629, 0.6183], ["O", 0.9578, 0.1458, 0.9753], ["O", 0.2176, 0.6226, 0.5627], ["O", 0.8469, 0.1059, 0.8094], ["O", 0.1671, 0.2328, 0.8714], ["O", 0.1671, 0.045, 0.5667], ["O", 0.7508, 0.2505, 0.4358], ["O", 0.2637, 0.1695, 0.7899], ["O", 0.4165, 0.3432, 0.8407], ["O", 0.482, 0.4088, 0.6454], ["O", 0.5306, 0.1603, 0.6922], ["O", 0.9186, 0.0214, 0.656], ["Zr", 0.0697, 0.1113, 0.9082], ["Zr", 0.2163, 0.4645, 0.7001], ["O", 0.965, 0.7304, 0.7748], ["O", 0.1467, 0.5622, 0.9768], ["O", 0.894, 0.9027, 0.5854], ["O", 0.6972, 0.9606, 0.4672], ["Zr", 0.5503, 0.5331, 0.6933], ["Ge", 0.5033, 0.2342, 0.6427], ["Ge", 0.9613, 0.6417, 0.4982], ["O", 0.7188, 0.3519, 0.8314], ["O", 0.9422, 0.9699, 0.4581], ["O", 0.7609, 0.462, 0.6657], ["O", 0.2637, 0.6769, 0.7618], ["Zr", 0.8508, 0.93, 0.5169], ["O", 0.1088, 0.7643, 0.6943], ["O", 0.2237, 0.0573, 0.9506], ["O", 0.6946, 0.9469, 0.9505], ["O", 0.6813, 0.2105, 0.6252], ["O", 0.0359, 0.8018, 0.5179], ["O", 0.4621, 0.1399, 0.4368], ["O", 0.9427, 0.3039, 0.6091], ["O", 0.4127, 0.1506, 0.5234], ["O", 0.4576, 0.8918, 0.7919], ["O", 0.4532, 0.6366, 0.9765]]}, "structure_after_r2scan": {"lattice_angstrom": [[8.708, 4.354, 0.0], [-4.354, 8.708, 0.0], [0.0, 0.0, 31.617]], "sites_fractional": [["Si", 0.0322, 0.003, 0.4174], ["Si", 0.3144, 0.1032, 0.4093], ["Si", 0.1955, 0.3994, 0.4122], ["Si", 0.4852, 0.4954, 0.4105], ["Si", 0.3963, 0.7993, 0.4061], ["Si", 0.677, 0.9007, 0.4176], ["Si", 0.608, 0.2019, 0.4109], ["Si", 0.9016, 0.2978, 0.4122], ["Si", 0.7685, 0.5953, 0.4148], ["Si", 0.1264, 0.692, 0.416], ["C", 0.2538, 0.2515, 0.3782], ["C", 0.354, 0.9531, 0.3753], ["C", 0.4469, 0.6468, 0.3761], ["C", 0.5475, 0.3475, 0.3781], ["C", 0.6526, 0.0479, 0.3795], ["C", 0.7421, 0.7541, 0.3819], ["C", 0.8464, 0.4528, 0.3807], ["C", 0.9555, 0.1444, 0.3807], ["C", 0.0541, 0.8449, 0.3827], ["C", 0.151, 0.5482, 0.3778], ["Si", 0.1012, 0.1991, 0.3446], ["Si", 0.1987, 0.899, 0.3441], ["Si", 0.2972, 0.5982, 0.3427], ["Si", 0.4, 0.3, 0.3433], ["Si", 0.5039, 0.0009, 0.3428], ["Si", 0.5989, 0.7009, 0.3438], ["Si", 0.6997, 0.4001, 0.3444], ["Si", 0.8046, 0.0969, 0.3453], ["Si", 0.8998, 0.8003, 0.3472], ["Si", 0.9978, 0.502, 0.345], ["C", 0.15, 0.05, 0.3098], ["C", 0.45, 0.15, 0.3098], ["C", 0.35, 0.45, 0.3098], ["C", 0.65, 0.55, 0.3098], ["C", 0.55, 0.85, 0.3098], ["C", 0.85, 0.95, 0.3098], ["C", 0.75, 0.25, 0.3098], ["C", 0.05, 0.35, 0.3098], ["C", 0.95, 0.65, 0.3098], ["C", 0.25, 0.75, 0.3098], ["Si", 0.0, 0.0, 0.2754], ["Si", 0.3, 0.1, 0.2754], ["Si", 0.2, 0.4, 0.2754], ["Si", 0.5, 0.5, 0.2754], ["Si", 0.4, 0.8, 0.2754], ["Si", 0.7, 0.9, 0.2754], ["Si", 0.6, 0.2, 0.2754], ["Si", 0.9, 0.3, 0.2754], ["Si", 0.8, 0.6, 0.2754], ["Si", 0.1, 0.7, 0.2754], ["C", 0.25, 0.25, 0.241], ["C", 0.35, 0.95, 0.241], ["C", 0.45, 0.65, 0.241], ["C", 0.55, 0.35, 0.241], ["C", 0.65, 0.05, 0.241], ["C", 0.75, 0.75, 0.241], ["C", 0.85, 0.45, 0.241], ["C", 0.95, 0.15, 0.241], ["C", 0.05, 0.85, 0.241], ["C", 0.15, 0.55, 0.241], ["Si", 0.1, 0.2, 0.2066], ["Si", 0.2, 0.9, 0.2066], ["Si", 0.3, 0.6, 0.2066], ["Si", 0.4, 0.3, 0.2066], ["Si", 0.5, 1.0, 0.2066], ["Si", 0.6, 0.7, 0.2066], ["Si", 0.7, 0.4, 0.2066], ["Si", 0.8, 0.1, 0.2066], ["Si", 0.9, 0.8, 0.2066], ["Si", 1.0, 0.5, 0.2066], ["C", 0.15, 0.05, 0.1721], ["C", 0.45, 0.15, 0.1721], ["C", 0.35, 0.45, 0.1721], ["C", 0.65, 0.55, 0.1721], ["C", 0.55, 0.85, 0.1721], ["C", 0.85, 0.95, 0.1721], ["C", 0.75, 0.25, 0.1721], ["C", 0.05, 0.35, 0.1721], ["C", 0.95, 0.65, 0.1721], ["C", 0.25, 0.75, 0.1721], ["Si", 0.0, 0.0, 0.1377], ["Si", 0.3, 0.1, 0.1377], ["Si", 0.2, 0.4, 0.1377], ["Si", 0.5, 0.5, 0.1377], ["Si", 0.4, 0.8, 0.1377], ["Si", 0.7, 0.9, 0.1377], ["Si", 0.6, 0.2, 0.1377], ["Si", 0.9, 0.3, 0.1377], ["Si", 0.8, 0.6, 0.1377], ["Si", 0.1, 0.7, 0.1377], ["C", 0.25, 0.25, 0.1033], ["C", 0.35, 0.95, 0.1033], ["C", 0.45, 0.65, 0.1033], ["C", 0.55, 0.35, 0.1033], ["C", 0.65, 0.05, 0.1033], ["C", 0.75, 0.75, 0.1033], ["C", 0.85, 0.45, 0.1033], ["C", 0.95, 0.15, 0.1033], ["C", 0.05, 0.85, 0.1033], ["C", 0.15, 0.55, 0.1033], ["Si", 0.0989, 0.2021, 0.0697], ["Si", 0.2029, 0.9041, 0.0681], ["Si", 0.2997, 0.6069, 0.0693], ["Si", 0.3967, 0.3012, 0.0686], ["Si", 0.4999, 0.0004, 0.0656], ["Si", 0.6023, 0.7014, 0.0691], ["Si", 0.6997, 0.396, 0.0691], ["Si", 0.7964, 0.0957, 0.0673], ["Si", 0.9001, 0.7982, 0.0691], ["Si", 0.9999, 0.5001, 0.07], ["C", 0.1485, 0.0556, 0.0352], ["C", 0.4397, 0.1532, 0.0302], ["C", 0.3468, 0.4568, 0.037], ["C", 0.653, 0.548, 0.0375], ["C", 0.5581, 0.8479, 0.0317], ["C", 0.849, 0.9444, 0.0332], ["C", 0.7435, 0.2433, 0.0314], ["C", 0.0472, 0.3518, 0.0356], ["C", 0.9531, 0.6477, 0.0359], ["C", 0.2559, 0.7582, 0.0322], ["Si", 0.0021, 0.9958, 0.0031], ["Si", 0.2734, 0.1302, 0.9957], ["Si", 0.1944, 0.4208, 0.0035], ["Si", 0.499, 0.5081, 0.0055], ["Si", 0.4157, 0.7888, 0.9961], ["Si", 0.7171, 0.8682, 0.9951], ["Si", 0.5799, 0.2265, 0.9962], ["Si", 0.9004, 0.2955, 0.0014], ["Si", 0.8061, 0.5822, 0.0035], ["Si", 0.0996, 0.7059, 0.0019], ["O", 0.908, 0.2251, 0.8981], ["O", 0.8031, 0.716, 0.5267], ["Ge", 0.1603, 0.8084, 0.7445], ["Zr", 0.512, 0.9873, 0.4987], ["O", 0.4267, 0.8315, 0.6006], ["Ge", 0.3077, 0.1517, 0.5686], ["O", 0.2386, 0.2871, 0.9762], ["O", 0.1534, 0.9731, 0.7671], ["O", 0.3874, 0.1359, 0.6185], ["O", 0.7958, 0.851, 0.8092], ["O", 0.6448, 0.9427, 0.5479], ["O", 0.5507, 0.1871, 0.7802], ["O", 0.2849, 0.2477, 0.7058], ["O", 0.8533, 0.6587, 0.453], ["Zr", 0.5622, 0.4061, 0.8027], ["O", 0.0552, 0.9726, 0.8671], ["O", 0.3435, 0.4463, 0.4357], ["O", 0.095, 0.6029, 0.4588], ["O", 0.5338, 0.615, 0.8098], ["O", 0.8539, 0.4405, 0.9776], ["O", 0.0459, 0.8501, 0.9777], ["Ge", 0.3321, 0.2111, 0.8479], ["O", 0.4233, 0.8832, 0.9543], ["Zr", 0.0003, 0.1042, 0.59], ["Zr", 0.8004, 0.7461, 0.7499], ["O", 0.9474, 0.6161, 0.6081], ["O", 0.3791, 0.8553, 0.513], ["O", 0.8379, 0.2404, 0.711], ["Ge", 0.8048, 0.6104, 0.5716], ["O", 0.7497, 0.9652, 0.7403], ["Zr", 0.5396, 0.001, 0.9156], ["O", 0.4022, 0.0651, 0.8714], ["O", 0.6225, 0.5415, 0.4366], ["O", 0.343, 0.9347, 0.7076], ["O", 0.8512, 0.7648, 0.6909], ["Zr", 0.1035, 0.4662, 0.584], ["Zr", 0.6581, 0.0211, 0.7989], ["O", 0.4765, 0.4441, 0.7408], ["O", 0.389, 0.6282, 0.68], ["O", 0.6505, 0.9475, 0.6432], ["Zr", 0.2313, 0.7963, 0.553], ["O", 0.187, 0.463, 0.6406], ["Ge", 0.4647, 0.7347, 0.7755], ["Ge", 0.8033, 0.2133, 0.8554], ["O", 0.1737, 0.2712, 0.5706], ["O", 0.5472, 0.3799, 0.978], ["Zr", 0.9881, 0.951, 0.8103], ["O", 0.0499, 0.3429, 0.4354], ["Zr", 0.3258, 0.8097, 0.6594], ["O", 0.523, 0.8478, 0.4363], ["O", 0.5847, 0.7209, 0.7324], ["O", 0.1683, 0.8031, 0.6165], ["Zr", 0.9707, 0.8073, 0.6408], ["Zr", 0.3669, 0.11, 0.7447], ["Ge", 0.8796, 0.4125, 0.7126], ["O", 0.0503, 0.4566, 0.7172], ["Zr", 0.7586, 0.0643, 0.685], ["O", 0.56, 0.1583, 0.9502], ["Ge", 0.6055, 0.8627, 0.5974], ["O", 0.2672, 0.7614, 0.4346], ["O", 0.7612, 0.7148, 0.9764], ["O", 0.7669, 0.5216, 0.7428], ["O", 0.9532, 0.5074, 0.5343], ["O", 0.7123, 0.4536, 0.5765], ["O", 0.69, 0.7067, 0.6052], ["O", 0.9009, 0.1187, 0.5375], ["O", 0.1829, 0.0571, 0.4372], ["O", 0.677, 0.0792, 0.863], ["Ge", 0.7731, 0.3593, 0.6188], ["O", 0.9598, 0.1461, 0.9762], ["O", 0.229, 0.5948, 0.5567], ["O", 0.8695, 0.1222, 0.8093], ["O", 0.1875, 0.2525, 0.8778], ["O", 0.188, 0.0151, 0.5675], ["O", 0.7516, 0.2504, 0.4358], ["O", 0.2784, 0.1876, 0.7961], ["O", 0.4381, 0.3557, 0.8473], ["O", 0.4741, 0.3971, 0.6565], ["O", 0.5438, 0.1364, 0.6981], ["O", 0.9417, 0.025, 0.6524], ["Zr", 0.0859, 0.1204, 0.9098], ["Zr", 0.2541, 0.4452, 0.6966], ["O", 0.005, 0.7595, 0.7711], ["O", 0.1463, 0.5612, 0.9775], ["O", 0.9234, 0.9052, 0.583], ["O", 0.7057, 0.9591, 0.4666], ["Zr", 0.5759, 0.5367, 0.6968], ["Ge", 0.5002, 0.2221, 0.652], ["Ge", 0.9667, 0.6401, 0.4968], ["O", 0.7367, 0.3604, 0.8328], ["O", 0.9508, 0.9637, 0.4589], ["O", 0.7693, 0.4619, 0.6658], ["O", 0.2914, 0.6965, 0.7632], ["Zr", 0.8642, 0.9301, 0.5168], ["O", 0.1313, 0.7724, 0.6911], ["O", 0.2284, 0.053, 0.9523], ["O", 0.7086, 0.946, 0.9507], ["O", 0.6746, 0.2127, 0.6294], ["O", 0.0511, 0.7937, 0.5171], ["O", 0.4635, 0.1403, 0.4378], ["O", 0.9407, 0.3051, 0.6102], ["O", 0.4255, 0.1487, 0.5281], ["O", 0.484, 0.9091, 0.7891], ["O", 0.4536, 0.637, 0.977]]}, "definitions": "The barrier for holes is the channel's valence edge less the insulator's, and that for electrons is the insulator's conduction edge less the channel's. By our own rule, the glass's valence edge passes over one filled level for every 20 anions, which in oxides usually puts it 0.2 to 0.7 eV under the highest, and with nitrogen can put it further. Its conduction edge passes over up to as many empty levels that are spread over fewer than ten atoms.", "run_times": ["r²SCAN and HSE06 on the channel's crystal in our DFT code (8 atoms): 9 s on 16 vCPUs (AMD EPYC).", "melt, quench and vibrations of the glass with PET-MAD, 6 runs (105 atoms): 1,960 to 2,184 s each on 4 vCPUs (AMD EPYC).", "r²SCAN relaxation of the glass in our DFT code, 6 runs (105 atoms): 187 to 581 s each on 16 vCPUs (AMD EPYC, Intel Xeon).", "levels of the glass in our DFT code, once with HSE06 and twice with dielectric-dependent PBE0, 6 runs (105 atoms): 316 to 490 s each on 16 vCPUs (AMD EPYC).", "melt and quench of the insulator on the channel with PET-MAD, 10 runs (234 atoms): 622 to 1,656 s each on 16 vCPUs (AMD EPYC, Intel Xeon).", "r²SCAN relaxation of the stack in our DFT code, 10 runs (234 atoms): 103 to 192 s each on 16 vCPUs (AMD EPYC)."]}